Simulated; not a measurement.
{"material": "amorphous Al₆₀Mg₃₃Si₇ oxide", "family": "amorphous high-κ oxides", "design": {"base": "Al", "second": "Mg", "second_percent": 33, "third": "Si", "third_percent": 7, "fourth": null, "fourth_percent": 0, "nitrogen": 0}, "nominal_atomic_percent": {"Al": 25.32, "Mg": 13.92, "O": 57.81, "Si": 2.95}, "method": "The learned potential PET-MAD-S 1.6 cooled 6 melts of about 101 atoms (starting temperature 3000 to 3600 K) at 65 to 79 K/ps, with its pressure corrected to DFT's, to 45% of their starting temperature, and then to 300 K in a few ps. r²SCAN+rVV10 then relaxed each glass's atoms and volume at 0 K. Springs kept the hot anions from pairing. So fast a quench leaves more disorder than a real glass has, and the composition may really crystallise or unmix. VASP then calculated the cells in r²SCAN+rVV10 at one k-point, without spin. A cell counts as relaxed if no force is over 0.15 eV/Å. A learned potential proposes how the ions follow a strain or a field, and directions in which it slides are pinned. That can leave one cell's modulus a fifth too high. The moduli are Voigt's averages, an upper bound. Neighbours are counted within 1.32 times the cation's usual distance to its three nearest anions, and their means are over the cations. The mean bond length averages each kind of bond's median. The formation energy is from the elements' crystals and molecules, whose runs had their own cutoff and k-meshes, with no correction. The electrons' responses are plain r²SCAN's. The spectrum is of independent electrons on a finer mesh, with the empty bands raised by HSE06's shift. Tauc's line is fitted where α is 30,000 to 200,000 per cm, and no gap is given where it ends well below the cells' lowest transitions. The index is at 633 nm, from ε∞ in a finite field, with that spectrum's dispersion.", "check_against_measurements": {"summary": "Against measurements on dense films and bulk glasses of oxides and oxynitrides, this method's mean error, and its root-mean-square error in a change, were: density 1% low and 5% (45 cases); Young's modulus 18% low and 21% (29 cases); index 1% high and 3% (34 cases); dielectric constant κ 3% low and 37% (76 cases); Tauc gap 13% low and 23% (31 cases, and 1 with no value). Over amorphous materials of all sorts, they were 1% high and 2% for 50 bond lengths, and 1% high and 13% for 53 coordination numbers. No formation energy or thermal conductivity was compared.", "properties": {"density": {"bar": "met", "least_change_taken_as_resolved": "12%"}, "Young's modulus": {"bar": "missed, with an error in a change of 21% (23% among films), against a bar of 11% and 64% for predicting no change", "least_change_taken_as_resolved": "26%"}, "refractive index": {"bar": "missed, with an error in a change of 4.1% among films, against a bar of 3.5% and 19% for predicting no change", "least_change_taken_as_resolved": "7%"}, "dielectric constant κ": {"bar": "missed, with an error in a change of 37% (45% among films), against a bar of 15% and 90% for predicting no change", "least_change_taken_as_resolved": "57%"}, "Tauc gap": {"bar": "missed, with an error in a change of 23%, against a bar of 9% and 39% for predicting no change", "least_change_taken_as_resolved": "26%"}, "mean bond length": {"bar": "missed, with an error in a change of 2.7% among films, against a bar of 2% and 22% for predicting no change", "least_change_taken_as_resolved": "4%"}, "mean coordination number": {"bar": "missed, with an error in a change of 13% (15% among films), against a bar of 10% and 69% for predicting no change", "least_change_taken_as_resolved": "17%"}}}, "density_g_per_cm3": {"mean": 3.045, "standard_error": 0.032, "cells": 6}, "youngs_modulus_gpa": {"mean": 135.392, "standard_error": 6.191, "cells": 6}, "refractive_index": {"mean": 1.661, "standard_error": 0.007, "cells": 4}, "static_dielectric_constant": {"mean": 8.794, "standard_error": 0.385, "cells": 4}, "tauc_gap_ev": {"mean": 5.218, "standard_error": 0.063, "cells": 4}, "mean_coordination": {"mean": 4.551, "standard_error": 0.053, "cells": 6}, "mean_bond_length_angstrom": {"mean": 1.867, "standard_error": 0.006, "cells": 6}, "formation_energy_ev_per_atom": {"mean": -3.125, "standard_error": 0.005, "cells": 6}, "reuss_lower_bound_on_youngs_modulus_gpa": 123.739, "neighbours": {"Al": {"O": {"number": 4.435, "median_distance_angstrom": 1.794}}, "Mg": {"O": {"number": 4.881, "median_distance_angstrom": 2.031}}, "O": {"Al": {"number": 1.946, "median_distance_angstrom": 1.794}, "Mg": {"number": 1.168, "median_distance_angstrom": 2.031}, "Si": {"number": 0.205, "median_distance_angstrom": 1.637}}, "Si": {"O": {"number": 4.0, "median_distance_angstrom": 1.637}}}, "spectrum": {"note": "Near and below the gap it includes the defect states that so fast a quench leaves.", "photon_energy_ev": [4.2, 4.7, 5.2, 5.7, 6.2, 6.7, 7.2, 7.7, 8.2], "epsilon_2": [0.0, 0.001, 0.021, 0.062, 0.179, 0.367, 0.573, 0.768, 0.943]}, "notes_on_the_results": {"remarks": ["HSE06's highest filled and lowest empty levels at Γ, which may be a defect's, lie 5.43, 4.56, 4.86, 5.12 eV apart in the cells. It puts the six levels on each side of the gap 1.11 eV further apart, on average, than r²SCAN does.", "Tauc's line is fitted to the cells' mean r²SCAN spectrum of independent electrons, raised by that much, where α is 30,000 to 200,000 cm⁻¹. α first reaches 10,000 cm⁻¹ at 5.75 eV and 100,000 cm⁻¹ at 7.10 eV.", "The cells' own indices are 1.678, 1.648, 1.654, 1.664, and those cells' mean density is 3.054 g/cm³."]}, "run_times": ["melt and quench on the learned potential PET-MAD-S 1.6 (with VASP's single points, to correct its pressure), 6 runs (97 to 102 atoms): 2,749 to 6,643 s each on 4 vCPUs (AMD EPYC, Intel Xeon).", "r²SCAN+rVV10 relaxation in VASP, 6 runs (97 to 102 atoms): 281 to 419 s each on 16 vCPUs (AMD EPYC).", "r²SCAN response to a field in VASP, 4 runs (97 to 102 atoms): 435 to 976 s each on 16 vCPUs (AMD EPYC, Intel Xeon).", "r²SCAN+rVV10 force constants in VASP, 4 runs (97 to 102 atoms): 394 to 580 s each on 16 vCPUs (AMD EPYC).", "r²SCAN+rVV10 elastic constants in VASP, 6 runs (97 to 102 atoms): 552 to 990 s each on 16 vCPUs (AMD EPYC, Intel Xeon).", "HSE06 levels in VASP, 4 runs (97 to 102 atoms): 69 to 147 s each on 16 vCPUs (AMD EPYC, Intel Xeon).", "r²SCAN optical spectrum in VASP, 4 runs (97 to 102 atoms): 422 to 724 s each on 16 vCPUs (AMD EPYC)."]}